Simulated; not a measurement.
{"material": "amorphous W₅₃Y₄₇", "family": "amorphous metals", "design": {"base": "W", "second": "Y", "second_percent": 47, "third": null, "third_percent": 0, "fourth": null, "fourth_percent": 0}, "nominal_atomic_percent": {"W": 53.0, "Y": 47.0}, "method": "The learned potential PET-MAD-S 1.6 cooled 6 melts of about 100 atoms (starting temperature 2400 to 2700 K) at 19 to 21 K/ps, with its pressure corrected to DFT's, to 45% of their starting temperature, and then to 300 K in a few ps. r²SCAN then relaxed each glass's atoms and volume at 0 K. So fast a quench leaves more disorder than a real glass has, and the composition may really crystallise or unmix. VASP then calculated the cells in r²SCAN at one k-point, without spin. A cell counts as relaxed if no force is over 0.15 eV/Å. For the moduli, our DFT code relaxed the atoms of each cell further, to a tolerance of 0.01 eV/Å, in r²SCAN at one k-point, at VASP's volume and with spin treated as in VASP. In the cells that gave moduli, atoms moved by up to 0.96 Å, so some of the moduli are of a slightly different structure from the other values'. Our DFT code then relaxed the atoms again under each of six strains, at ±1%. A cell gives no moduli if an atom then moves by over 0.15 Å. The cells that stay elastic may be stiffer than the others. One k-point is coarse for a metal, so a finer mesh could move the moduli either way. The moduli are Voigt's averages, an upper bound. Neighbours are counted within the mean of their solid-angle shells, and their means are over the atoms. The mean bond length is over all those pairs. The check against measurements used each kind of bond's median instead, and not this mean. The formation energy is from the elements' crystals and molecules, whose runs had their own cutoff and k-meshes, with no correction.", "check_against_measurements": {"summary": "Against measurements on amorphous metals, this method's mean error, and its root-mean-square error in a change, were: density 3% high and 9% (31 cases); Young's modulus 9% low and 17% (58 cases, and 2 with no value). Over amorphous materials of all sorts, they were 1% high and 2% for 50 bond lengths, and 1% high and 13% for 53 coordination numbers. No formation energy or thermal conductivity was compared. Magnetisations were compared almost only for alloys rich in Fe, Co and Ni. The spins start parallel, so a dilute alloy can keep a moment here and really be no ferromagnet, as Co₄₅Y₅₅ did, with 0.12 T. Moduli for which DFT relaxed the atoms under strain, as here, weren't compared with measurements. In those that were, a learned potential proposed how the atoms shift, which relaxes them less fully, and so gives stiffer values. So this record's method is probably further below measured moduli, on average, than that comparison shows.", "properties": {"density": {"bar": "missed, with an error in a change of 9%, against a bar of 5.5% and 80% for predicting no change", "least_change_taken_as_resolved": "10%"}, "Young's modulus": {"bar": "unchecked", "least_change_taken_as_resolved": "22%"}}}, "caution": "Some of these results are doubtful; see the notes after them.", "density_g_per_cm3": {"mean": 9.758, "standard_error": 0.027, "cells": 6}, "youngs_modulus_gpa": {"mean": 60.785, "standard_error": 2.154, "cells": 4}, "mean_coordination": {"mean": 12.177, "standard_error": 0.044, "cells": 6}, "mean_bond_length_angstrom": {"mean": 3.227, "standard_error": 0.004, "cells": 6}, "formation_energy_ev_per_atom": {"mean": 0.398, "standard_error": 0.011, "cells": 6}, "reuss_lower_bound_on_youngs_modulus_gpa": 56.192, "neighbours": {"W": {"W": {"number": 6.811, "median_distance_angstrom": 2.787}, "Y": {"number": 4.786, "median_distance_angstrom": 3.231}}, "Y": {"W": {"number": 5.397, "median_distance_angstrom": 3.231}, "Y": {"number": 7.433, "median_distance_angstrom": 3.572}}}, "notes_on_the_results": {"known_limit": "A later test found that the cells of amorphous W₅₃Y₄₇ have partly unmixed. On average, W is 68% of the atoms in a cell's richer half and 33% in the other, where a random mix would give about 61% and 45%. The means over the cells may therefore depend on their size, and needn't be a uniform film's.", "remarks": ["Cell 5 gave no elastic constants. An atom moved by over 0.15 Å under a strain of 1%, which doesn't count as elastic.", "Cell 6 gave no elastic constants. An atom moved by over 0.15 Å under a strain of 1%, which doesn't count as elastic."]}, "run_times": ["melt and quench on the learned potential PET-MAD-S 1.6, 6 runs (98 to 102 atoms): 3,954 to 7,108 s each on 4 vCPUs (AMD EPYC, Intel Xeon).", "tight r²SCAN relaxation in our DFT code, 6 runs (98 to 102 atoms): 46 to 120 s each on 16 vCPUs (AMD EPYC, Intel Xeon).", "r²SCAN relaxations in our DFT code at a strain of each sign, 26 runs (98 to 102 atoms): 58 to 174 s each on 16 vCPUs (AMD EPYC, Intel Xeon)."]}